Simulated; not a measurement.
{"formula": "Ba2AuZrS5", "space_group": "Cmc2_1", "property": "electric field gradients and quadrupole couplings", "method": {"name": "r²SCAN+rVV10", "program": "dft", "known_error": "These runs use's own PAW data, which differ from the ground state's."}, "notes": ["The gradients are for atoms at rest. Vzz is the tensor's principal value of largest size. A coupling is the size of eQVzz/h, for the isotope's tabulated quadrupole moment Q (Stone, IAEA, INDC(NDS)-0833, 2021). A site's number counts its element's sites in the structure's order.", "Spin–orbit coupling is left out, which can move the gradients at and beside Au. In our tests it moved some heavy elements' by next to nothing, and Bi's in Bi₂Se₃ by over half."], "caution": "Some of these results are doubtful; see the notes after them.", "values": {"sites": {"Ba1": {"Vzz_1e21_V_per_m2": -8.23, "asymmetry": 0.03, "isotope": "137Ba", "quadrupole_coupling_size_MHz": 46.9, "highest_NQR_line_MHz": 23.5}, "Ba2": {"Vzz_1e21_V_per_m2": -7.06, "asymmetry": 0.3, "isotope": "137Ba", "quadrupole_coupling_size_MHz": 40.3, "highest_NQR_line_MHz": 20.4}, "Au": {"Vzz_1e21_V_per_m2": -27.4, "asymmetry": 0.6, "Vzz_axis": "towards a neighbouring S", "isotope": "197Au", "quadrupole_coupling_size_MHz": 363, "highest_NQR_line_MHz": 192}, "Zr": {"Vzz_1e21_V_per_m2": -3.0, "asymmetry": 0.73, "isotope": "91Zr", "quadrupole_coupling_size_MHz": 12.8, "highest_NQR_line_MHz": 3.53}, "S1": {"Vzz_1e21_V_per_m2": -12.9, "asymmetry": 0.98, "isotope": "33S", "quadrupole_coupling_size_MHz": 21.6, "highest_NQR_line_MHz": 12.4}, "S2": {"Vzz_1e21_V_per_m2": -2.75, "asymmetry": 0.66, "isotope": "33S", "quadrupole_coupling_size_MHz": 4.62, "highest_NQR_line_MHz": 2.47}, "S3": {"Vzz_1e21_V_per_m2": 2.41, "asymmetry": 0.62, "isotope": "33S", "quadrupole_coupling_size_MHz": 4.05, "highest_NQR_line_MHz": 2.15}, "S4": {"Vzz_1e21_V_per_m2": 1.43, "asymmetry": 0.53, "isotope": "33S", "quadrupole_coupling_size_MHz": 2.41, "highest_NQR_line_MHz": 1.26}, "S5": {"Vzz_1e21_V_per_m2": 8.66, "asymmetry": 0.58, "isotope": "33S", "quadrupole_coupling_size_MHz": 14.5, "highest_NQR_line_MHz": 7.66}}}, "structure": {"cell": {"a": 3.875, "b": 18.452, "c": 12.594}, "sites": [["Ba", "4a", 0, 0.1203, 0], ["Ba", "4a", 0, 0.1267, 0.3846], ["Au", "4a", 0, 0.4619, 0.2521], ["Zr", "4a", 0, 0.2113, 0.688], ["S", "4a", 0, 0.0665, 0.6487], ["S", "4a", 0, 0.2917, 0.0511], ["S", "4a", 0, 0.2971, 0.3272], ["S", "4a", 0, 0.3453, 0.6894], ["S", "4a", 0, 0.5011, 0.4284]], "relaxed_in": "r²SCAN+rVV10", "starting_structure": "a calculated one from the Alexandria database"}, "ground_state": {"method": "r²SCAN+rVV10", "program": "dft", "energy_above_hull_meV_per_atom": 86, "magnetic_order": "none"}, "notes_on_the_results": {"notes": ["By Löwdin's projections in the DFT code, Au's d orbitals hold 9.53 electrons, and dxy + dx²−y² − (dxz + dyz)/2 − dz² is +0.18, with z along the axis of Vzz. These counts move charge from anions to cations, so they compare only between sites with like neighbours, and to about 0.03 electron. A positive imbalance makes Vzz more positive, but uneven p orbitals, which aren't counted, often outweigh it.", "The gradient at Au is less sure than the known error says. Those of linear gold(I) were 11 to 38% too small, and those of square-planar gold(III) up to 1.9 mm/s off, most of all where the measured one is near zero.", "At Ba1, Ba2, Zr, S1, S2, S3, S4 and S5, a coarser mesh of k-points may change the gradient by up to a quarter, or by 0.04 × 10²¹ V/m² where it is small.", "Where the asymmetry is near 1, Vzz's sign and axis say little."]}, "run_times": {"this_property": ["r²SCAN+rVV10 single point with electric field gradients (18 atoms, 540 k-points): 5.0 min on 4 vCPUs (Intel Xeon).", "r²SCAN+rVV10 single point with electric field gradients on a coarser k-mesh as a check (18 atoms, 240 k-points): 1.7 min on 4 vCPUs (Intel Xeon).", "r²SCAN+rVV10 single point (18 atoms, 240 k-points): 39 s on 16 vCPUs (AMD EPYC).", "Together these used 37 vCPU-minutes."]}}